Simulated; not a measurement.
{"formula": "CaCu4As2", "space_group": "P4_2/mnm", "property": "plasma frequency and Fermi velocity", "method": {"name": "r²SCAN", "program": "The DFT code and BoltzTraP2 26.3.1", "known_error": "In our tests on 28 metals, its plasma frequencies missed the measured ones by 13% in the median and were mostly too high, most of all in the magnets Fe and FeSn, at 1.7 and 2.6 times the measured."}, "notes": ["BoltzTraP2 interpolated the bands from 252 irreducible k-points. The sums over the Fermi surface are at 300 K, without spin–orbit coupling. The plasma frequency is Drude's, unscreened. All electrons are taken to have one mean free path λ, which isn't calculated. Correlations that make electrons heavier are left out."], "structure": {"cell": {"a": 7.449, "c": 3.9}, "sites": [["Ca", "2a", 0, 0, 0], ["Cu", "8i", 0.1545, 0.5852, 0], ["As", "4f", 0.2818, 0.2818, 0]], "relaxed_in": "r²SCAN", "starting_structure": "a calculated one from the Alexandria database"}, "values": {"plasma_frequency_eV": 3.11, "rms_fermi_velocity_1e5_m_per_s": 5.43, "resistivity_times_mean_free_path_1e-16_ohm_m2": 30.1, "lowest_plasma_frequency_eV": 2.51, "highest_plasma_frequency_eV": 4.05, "resistivity_times_mean_free_path_along_best_axis_1e-16_ohm_m2": 18.1, "resistivity_times_mean_free_path_along_worst_axis_1e-16_ohm_m2": 44.9}, "ground_state": {"method": "r²SCAN", "program": "dft", "energy_above_hull_meV_per_atom": 0, "magnetic_order": "none"}, "notes_on_the_results": {"notes": ["The plasma frequency is 2.51 eV in the ab plane and 4.05 along c, with a root mean square of 3.11. On their own k-mesh, these sums have 0.19 states per eV and atom at the Fermi level.", "The resistivity times λ is 44.9 × 10⁻¹⁶ Ω m² in the ab plane and 18.1 along c, with a harmonic mean of 30.1."]}, "run_times": {"this_property": ["r²SCAN single point with band energies (14 atoms, 216 k-points, bands at 48 k-points): 68 s on 4 vCPUs (Intel Xeon).", "r²SCAN single point with band energies, 4 runs (14 atoms, 216 k-points): from 18 s (bands at 110 k-points) to 52 s (bands at 320 k-points) on 16 vCPUs (Intel Xeon), summing to 2.5 min.", "BoltzTraP2, band interpolation and Boltzmann transport, 3 runs (14 atoms, 6 bands): from 6 s (48 irreducible k-points) to 7 s (252 irreducible k-points) on 4 vCPUs (AMD EPYC), summing to 20 s.", "Together these used 46 vCPU-minutes."]}}